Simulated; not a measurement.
{"formula": "Pd4Cu2Ag", "space_group": "R-3m", "property": "optical response and colour of a metal", "method": {"name": "r²SCAN", "program": "dft", "known_error": "In our tests on 21 metals, its reflectance near 633 nm missed the measured one by 4 percentage points in the median, but by 19 to 28 in copper, TiN and AuAl₂, and in an earlier test by 38 in VN."}, "notes": ["The spectrum is that of independent particles, without local fields or spin–orbit coupling. The free electrons' damping isn't calculated, but taken as 0.1 eV. The transitions between bands are smeared by 0.1 eV, and their lifetimes, which would smooth peaks and dips, are left out.", "A reflectance is a flat surface's at normal incidence, and the colour is that of its mirror reflection in daylight. They and ε are means over polarisations. The film is free-standing and has that mean ε, and the sunlight is AM1.5G. The sphere is far smaller than the wavelength, and a value for a range is a mean over photon energy.", "r²SCAN puts the filled d bands of Cu too high, so any transitions from them begin too low, in a true metal by some tenths of an eV.", "The lowest plasmon is taken as the first energy at which ε₁ rises through zero with an ε₂ under 2, or under 5 if that zero is sharp."], "structure": {"cell": {"a": 2.749, "c": 46.128}, "sites": [["Pd", "6c", 0, 0, 0.192], ["Pd", "6c", 0, 0, 0.3849], ["Cu", "6c", 0, 0, 0.0965], ["Ag", "3a", 0, 0, 0]], "relaxed_in": "r²SCAN", "starting_structure": "a calculated one from the Alexandria database"}, "values": {"unscreened_plasma_energy_of_free_electrons_eV": 6.09, "least_unscreened_plasma_energy_over_polarisations_eV": 5.03, "polarisation_of_plasmon_and_onset": "across c", "lowest_plasmon_eV": null, "interband_onset_eV": null, "reflectance_percent": {"450 nm": 57, "550 nm": 60, "633 nm": 63, "650 nm": 64}, "permittivity_at_633_nm": {"ε1": -8.5, "ε2": 18}, "interband_ε2": {"0.5 eV": 48, "0.75 eV": 35, "1 eV": 30, "1.25 eV": 25, "1.5 eV": 22, "2 eV": 17, "3 eV": 10, "5 eV": 5.5}, "plasmonic_quality_−ε1/ε2_at_633_nm": 0.49, "colour_CIELAB": {"L*": 82, "a*": 1, "b*": 3, "C*": 3}, "sunlight_absorbed_by_an_opaque_piece_percent": 33, "daylight_through_a_10_nm_film_percent": 26, "width_of_hyperbolic_range_eV": 0.0, "absorption_of_a_small_sphere_in_water_um2_per_um3": {"400 to 700 nm": 19, "700 to 1350 nm": 4.7}, "mean_interband_ε2_from_800_to_2500_nm": 30}, "ground_state": {"method": "r²SCAN", "program": "dft", "energy_above_hull_meV_per_atom": 39, "magnetic_order": "none"}, "notes_on_the_results": {"notes": ["The free electrons' plasma energy is 6.09 eV (6.6 across c and 5.0 along c). The plasmon is given for light polarised across c, where the crystal conducts best. That polarisation's ε₁ first rises through zero at 7.44 eV, but with an ε₂ of 2.5 that is too damped to count as a plasmon. With such a loss a zero counts only if its width is under a fifth of its energy, and this one's width is 5.61 eV. That polarisation has no plasmon up to 24 eV.", "For light polarised across c, the ε₂ of the transitions between bands is already over 1 at 0.3 eV, the lowest energy that is looked at, so no onset is given.", "The absorption of a small sphere of it in water has no strong, clear peak between 0.5 and 5 eV, but rises to 86 μm² per μm³ by 5 eV. The sphere's plasmon needs ε₁ near −3.5 and a small ε₂.", "From 7.33 eV to 7.44 eV, ε₁ is negative for one polarisation and positive for another. But to count as hyperbolic it has to be larger in size than ε₂ in both, and no such range is 0.05 eV wide. Within that stretch it comes nearest at 7.37 eV, where ε is −0.06 + 2.5i across c and 0.05 + 2.3i along c."]}, "run_times": {"this_property": ["r²SCAN single point with independent-particle optics (7 atoms, 625 k-points, 121 bands, k·p interpolation between the k-points): 2.0 min on 4 vCPUs (AMD EPYC)."]}}